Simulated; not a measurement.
{"formula": "La6SbSe5", "space_group": "C2/m", "property": "orbital make-up of the electronic states", "method": {"name": "r²SCAN+rVV10, with Löwdin's projections of the states", "program": "our DFT code", "known_error": "In our tests on 61 crystals, our DFT code and VASP agreed within 0.05 eV on a centre and 1 point on a share nine times in ten, but another choice of orbitals often changes a share by 10 to 60% of itself, and typically moves a centre by 0.1 eV, or by 0.3 for an early metal's d and 0.7 for a metal's p."}, "notes": ["Our DFT code projects the states on free atoms' orbitals, made orthogonal by Löwdin's method, and our own script averages over energy, so counts and shares are approximate.", "A shell's centre is the mean energy of the middle 80% of its filled states, over all its element's atoms, and its marks are the means around their 10% and 90% points. Its count includes its share of the bonds, so a formally empty shell has one too.", "Energies are from the Fermi level, and states are counted down to −12 eV, or −17 for La 5d, Sb 5s, Sb 5p and Se 4p. A shell may have gaps between its marks, so its centre is a mean and needn't be a level. Weight in a distant band can pull a mark far out, and the centre too.", "Densities of states are of both spins, and are converged to about 5%, except beside narrow peaks and in dips. Those at the Fermi level are averaged over about 0.1 eV, so beside a steep edge they take in its tail.", "The rest of the states lies in shells that aren't named, such as most elements' outer s, or in no orbital, as between the atoms. Most metals' empty p shells aren't projected on, so their neighbours' counts and shares take in part of that weight.", "The d shell of La is wide enough to take in part of the neighbours' states, so its weight in the filled states and at the Fermi level can be too high.", "The f shell of La is empty in the free atom, so its count is mixed in from other states, and its weight in the filled states and at the Fermi level depends much on the projection.", "These states are calculated without spin–orbit coupling, which would split Sb 5p and Se 4p."], "structure": {"cell": {"a": 7.55, "b": 13.058, "c": 7.543, "beta": 109.47}, "sites": [["La", "4i", 0.2562, 0, 0.7451], ["La", "8j", 0.2438, 0.3296, 0.7428], ["Sb", "2a", 0, 0, 0], ["Se", "2d", 0, 0.5, 0.5], ["Se", "4g", 0, 0.3327, 0], ["Se", "4h", 0, 0.163, 0.5]], "relaxed_in": "r²SCAN+rVV10", "starting_structure": "a calculated one from the Alexandria database"}, "values": {"filled_shells": {"La 5d": {"electrons_per_atom": 2.1, "centre_eV": null, "lower_mark_eV": null, "upper_mark_eV": -0.3}, "La 4f": {"electrons_per_atom": 0.2, "centre_eV": -2.21, "lower_mark_eV": -4.6, "upper_mark_eV": -0.1}, "Sb 5s": {"electrons_per_atom": 1.4, "centre_eV": -9.44, "lower_mark_eV": -9.5, "upper_mark_eV": -9.1}, "Sb 5p": {"electrons_per_atom": 3.7, "centre_eV": -2.52, "lower_mark_eV": -3.5, "upper_mark_eV": -2.3}, "Se 4p": {"electrons_per_atom": 4.5, "centre_eV": -4.4, "lower_mark_eV": -5.2, "upper_mark_eV": -3.7}}, "states_at_the_fermi_level_per_eV_per_atom": 0.52, "mean_states_per_eV_per_atom_in_ranges_from_the_fermi_level": {"−1.5 to 0 eV": 0.28, "−0.3 to 0 eV": 0.45, "0 to 0.3 eV": 0.62, "0 to 1.5 eV": 1.38}, "shares_at_the_fermi_level_percent": {"La 5d": 71, "La 4f": 17, "Se 4p": 5, "Sb 5p": 2, "the rest": 5}, "states_at_the_fermi_level_per_eV_per_atom_of_its_element": {"La 5d": 0.75, "La 4f": 0.18, "Sb 5s": 0.002, "Sb 5p": 0.12, "Se 4p": 0.057}}, "ground_state": {"method": "r²SCAN+rVV10", "program": "our DFT code", "energy_above_hull_meV_per_atom": 6, "magnetic_order": "none"}, "notes_on_the_results": {"notes": ["Part of La 5d lies far down, among the s bands, which pull its lower mark down to −8.8 eV, and can pull its centre too, which comes out at −3.19 eV, so neither is given as a value.", "Within 1.5 eV of the Fermi level the density of states, per eV and atom and averaged over about 0.1 eV, is highest (6.42) at the upper end of that range. Within 1.5 eV of the Fermi level it is lowest (0.055) at the lower end of that range."]}, "run_times": {"this_property": ["Our DFT code, r²SCAN+rVV10 single point with density of states (12 atoms, 180 k-points, 1,089-point k-mesh for the density of states): 65 s on 16 vCPUs (AMD EPYC)."]}}